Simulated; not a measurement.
{"formula": "Y8GeBi3Te4", "space_group": "R-3m", "property": "electric field gradients and quadrupole couplings", "method": {"name": "r²SCAN+rVV10", "program": "dft", "known_error": "In our tests on 74 crystals, 83 quadrupole couplings of various elements lay typically 10% from the measured ones, and within 25% four times in five, though small ones can be far off."}, "notes": ["The gradients are for atoms at rest. Vzz is the tensor's principal value of largest size. A coupling is the size of eQVzz/h, for the isotope's tabulated quadrupole moment Q (Stone, IAEA, INDC(NDS)-0833, 2021, and for Bi arXiv:2503.19488). A site's number counts its element's sites in the structure's order. The gradients are calculated with harder PAW data than usual, which can change the gradients at elements other than Bi by about a tenth.", "Spin–orbit coupling is left out, which can move the gradients at and beside Bi and Te. In our tests it moved some heavy elements' by next to nothing, and Bi's in Bi₂Se₃ by over half."], "caution": "Some of these results are doubtful; see the notes after them.", "structure": {"cell": {"a": 8.742, "c": 21.353}, "sites": [["Y", "6c", 0, 0, 0.2513], ["Y", "18h", 0.158, 0.842, 0.0779], ["Ge", "3a", 0, 0, 0], ["Bi", "9e", 0.5, 0, 0], ["Te", "3b", 0, 0, 0.5], ["Te", "9d", 0.5, 0, 0.5]], "relaxed_in": "r²SCAN+rVV10", "starting_structure": "a guess, made by putting other elements into a known structure and scaling its cell"}, "values": {"sites": {"Y1": {"Vzz_1e21_V_per_m2": 0.14, "asymmetry": 0.0}, "Y2": {"Vzz_1e21_V_per_m2": -1.18, "asymmetry": 0.19}, "Ge": {"Vzz_1e21_V_per_m2": 0.95, "asymmetry": 0.0, "isotope": "73Ge", "quadrupole_coupling_size_MHz": 4.5, "highest_NQR_line_MHz": 0.75}, "Bi": {"Vzz_1e21_V_per_m2": 3.79, "asymmetry": 0.02, "Vzz_axis": "at 37° to its shortest bond (to Y)", "isotope": "209Bi", "quadrupole_coupling_size_MHz": 38.6, "highest_NQR_line_MHz": 6.44}, "Te1": {"Vzz_1e21_V_per_m2": -2.89, "asymmetry": 0.0}, "Te2": {"Vzz_1e21_V_per_m2": 2.44, "asymmetry": 0.16}}}, "ground_state": {"method": "r²SCAN+rVV10", "program": "dft", "energy_above_hull_meV_per_atom": 15, "magnetic_order": "none"}, "notes_on_the_results": {"notes": ["At Bi, a coarser mesh of k-points changes the gradient by 5%.", "Among the atoms of Bi, Vzz lies along 3 different directions.", "By Löwdin's projections, Bi's p orbital along the axis of Vzz holds 1.33 electrons, and the two across it 1.32 each on average. These counts move charge from anions to cations, so they compare only between sites with like neighbours, and to about 0.03 electron. In our tests an imbalance of under 0.2 electron followed the gradient poorly.", "At Y1, Y2, Ge, Te1 and Te2, a coarser mesh of k-points may change the gradient by up to a quarter, or by 0.04 × 10²¹ V/m² where it is small."]}, "run_times": {"this_property": ["r²SCAN+rVV10 single point with electric field gradients, 2 runs (16 atoms, 800 eV cutoff): 37 s (432 k-points) and 50 s (6×6×6 k-mesh) on 16 vCPUs.", "r²SCAN+rVV10 single point (16 atoms, 8×8×8 k-mesh): 62 s on 16 vCPUs (Intel Xeon).", "Together these used 40 vCPU-minutes."]}}